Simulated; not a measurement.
{"formula": "Li4MnSiO6", "space_group": "C2", "property": "effective masses", "method": {"name": "r²SCAN+U without spin–orbit coupling or phonons, as the bare bands' conductivity masses, averaged over each edge's carriers at 300 K", "program": "The DFT code and BoltzTraP2 26.3.1"}, "notes": ["A carrier's mass is the harmonic mean over directions.", "The distance to the next band is the least at one k-point, among the states within 0.1 eV of the edge.", "The moments are held in their order, which a real crystal may have lost at 300 K. Another order, even of nearly the same energy, can halve or double a heavy mass.", "Values are capped at 50 mₑ. A heavier mass is only rough, and the interpolation's noise can make it far too light.", "These masses can depend strongly on the U, and with the same U two codes differed by a quarter in one of our tests. Real carriers in such a crystal may hop as small polarons, which are left out.", "The remaining notes are on the crystal's structure and ground state.", "In our tests on oxides, the gap in r²SCAN with a U missed measured ones by 0.5 eV on average, and was about as often too wide as too narrow.", "r²SCAN+U can choose the wrong magnetic order, or give one to a crystal that really has none."], "caution": "Some of these results are doubtful; see the notes after them.", "values": {"electron_mass_mₑ": 16, "electron_masses_by_direction_mₑ": {"along b": 10, "along a": 11, "normal to the ab plane": "over 50"}, "electron_density_of_states_mass_mₑ": 24, "effective_density_of_conduction_states_at_300_K_per_cm3": 2.9e+21, "distance_to_the_next_conduction_band_of_its_spin_eV": 0.06, "hole_mass_mₑ": 6.4, "hole_masses_by_direction_mₑ": {"along b": 4.8, "at 9° from [101]": 4.9, "at 11° from [10−1]": 18}, "hole_density_of_states_mass_mₑ": 8.1, "effective_density_of_valence_states_at_300_K_per_cm3": 5.8e+20, "distance_to_the_next_valence_band_of_its_spin_eV": 0.11}, "structure": {"cell": {"a": 4.833, "b": 8.36, "c": 4.962, "beta": 109.33}, "sites": [["Li", "2a", 0, 0, 0], ["Li", "2a", 0, 0.3208, 0], ["Li", "2a", 0, 0.6613, 0], ["Li", "2b", 0, 0.1603, 0.5], ["Mn", "2b", 0, 0.4931, 0.5], ["Si", "2b", 0, 0.8276, 0.5], ["O", "4c", 0.2109, 0.6684, 0.7199], ["O", "4c", 0.233, 0.8377, 0.2844], ["O", "4c", 0.2432, 0.9749, 0.7183]], "relaxed_in": "r²SCAN+U (U = 1.7 eV on Mn)", "starting_structure": "a calculated one from the Open Quantum Materials Database"}, "ground_state": {"method": "r²SCAN+U", "program": "dft", "energy_above_hull_meV_per_atom": 35, "magnetic_order": "antiferromagnetic", "kind_of_order_is_decided_in_this_method": false}, "notes_on_the_results": {"notes": ["Electrons: 10.4 mₑ along b, 11.4 along a and 170 normal to the ab plane, with a harmonic mean of 15.8. Their density-of-states mass, with all bands and valleys, is 23.6 mₑ. At the edge's own wavevector, the next band of its spin lies 0.24 eV higher. Among the states within 0.1 eV of the edge, that vertical distance falls to about 0.06 eV.", "The magnetic cell is twice as large as the crystal's primitive cell. That folds the bands, so the next band can be the same one, brought from another wavevector.", "The remaining notes are on the crystal's structure and ground state.", "The magnetic order is undecided, since the lowest states are too close to rank with confidence.", "The gap depends on the order: in r²SCAN+U and on the same k-points, another state, with a net moment of 3.0 μB per formula unit, has a gap that is 0.23 eV narrower."], "on_the_method": {"known_error": "We have no test on magnets or on bands as narrow as its electrons' and holes', whose masses depend strongly on the functional and the U, and whose real carriers often hop as small polarons."}}, "run_times": {"this_property": ["r²SCAN+U single point with band energies, 6 runs (24 atoms, 256 k-points, spin-polarised): from 28 s (bands at 2 k-points) to 2.2 min (bands at 320 k-points) on 16 vCPUs, summing to 6.5 min.", "BoltzTraP2, band interpolation and Boltzmann transport (24 atoms, 16 bands, 365 irreducible k-points): 15 s on 4 vCPUs (AMD EPYC).", "Together these used 1.8 vCPU-hours."]}}